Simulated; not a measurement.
{"step": "Al(CH3)2Cl* → Al(CH3)Cl* + CH3*", "covered_by": "F*, 21 in the cell, or 15.1 a nm²", "face": "Al₃Ta(110)", "about": "Part of a network of reactions for the thermal atomic layer deposition of Al3Ta on itself. The slab was cut from the crystal at rev-vdW-DF2's lattice (a = 3.846, c = 8.550 Å), and is 8.1 Å thick, with its lowest 57% of atoms held and Al outermost. In rev-vdW-DF2 it had the lowest surface energy of 23 endings of 9 low-index faces that aren't polar, each in its smallest cell, at chemical potentials midway between those of the film's equilibria with its two neighbouring solids. In rev-vdW-DF2's tests of this slab with Cl, CO and an adatom, a finer k-mesh than the energies' moved an energy of adsorption by up to 0.01 eV (0.7%), a wider cell (where the site was the same) by 0.01 eV (0.6%), and more held layers by 0.04 eV (2.3%), where the percentages are of those energies' mean size.", "method": "Plane-wave PAW DFT in our DFT code. rev-vdW-DF2 made the structures and vibrations, from starts that learned potentials proposed, and r²SCAN+rVV10, optB88-vdW and RPBE are single points on those structures. optB88-vdW is close kin to rev-vdW-DF2, so their agreement shows little. RPBE has no dispersion, so it binds large fragments too weakly, to the slab and to each other. A star marks what is adsorbed. Energies are electronic, with no zero-point energy unless they say so. PET-MAD ran with D3 dispersion. The slab is Al66Ta18, with its lowest 48 atoms held, in a cell of 1.40 nm² by 27.5 Å, with a dipole correction. Its k-mesh is 2×2 shifted for structures and 3×3 for energies, which are extrapolated from a Gaussian smearing of 0.2 eV. Each energy had a search for lower electronic states. rev-vdW-DF2's also tested for a magnet, and the other methods have spin only where it found one. In a bond or a structure the slab's atoms are marked (s) and the layer's (l), and z is from the slab's highest atom under the layer alone. Atoms count as bonded within 1.22 times the sum of their covalent radii plus 0.1 Å, and hollows of different stacking aren't told apart. Wavenumbers are with the slab held still, so by the reduced mass the stretch of a bond to one of its atoms is too low, by up to about half where that atom is much the lighter. The layer is held still too, so the stretch of a heavy atom's bond to one of its light atoms can be several times too low. The layer's copies are spectators, and whatever the equation names is added to them. Every structure has that same count, which stay whole on the slab but are arranged anew, and its energy is taken against the layer alone, as its own search arranged it, which needn't be the lowest way. What is added can squeeze the spectators into the rest of a small cell, which can cost more than on a wide face at this coverage. Only a metal atom that is added, bare or in a complex, may bond to spectators, and not if one of its ligands is their like. Any other bond to one counts as another species, and so as another step. Whether such a layer would form, or last at a process's temperature, isn't tested here. Each reactant and product is at its lowest found, in a cell of its own with the whole layer. But Al(CH3)2Cl* was sought by landing the free molecule, so a lower form may lie behind a barrier. A path may pass through such a form, and the values still count from the given one.", "the_layer_alone_in_rev-vdW-DF2": {"copies_by_their_bonds": {"F to 2 Al": 15, "F to 1 Al and 1 Ta": 3, "F to 1 Al": 2, "F to 2 Al and 1 Ta": 1}, "copies_under_a_slab_atom": 1, "it_rebuilds_the_face": "It moves atoms of the slab by up to about 1.6 Å."}, "search": "The learned potential PET-MAD began 18 scans and 40 guesses with the bonds half made, tried tops in 80 further arrangements of the spectators, and refined the lowest. A further search put DFT's top on the clean face among the spectators. DFT tried only the lowest few paths, and a lower one may exist. Moves between sites, of the spectators too, are taken to be faster than the step.", "known_errors": ["Against 15 barriers of small molecules on Ru, Rh, Ir and NiAl, derived from measurements (three are those of functionals that match molecular beams, one of them RPBE), the mean absolute error was 0.41 eV (46% of the mean size) in rev-vdW-DF2, 0.50 (55%) in r²SCAN+rVV10, 0.35 (39%) in optB88-vdW and 0.16 (18%) in RPBE. On average rev-vdW-DF2 put the 7 from the gas 0.56 eV (77%) too low, the 5 splittings on the surface 0.29 eV (31%) too low and the 3 recombinations 0.28 eV (22%) too high. In rev-vdW-DF2, 29 differences between them of over 0.2 eV (0.87 on average) were 58% off, and 86% had the right sign. So rev-vdW-DF2 missed our pass mark (0.2 eV and 25%, with differences under 50% off and 85% right in sign). RPBE met it. Trends between faces are barely tested. No measured case had a halogen, a precursor or a large ligand, or was on Mo or a silicide.", "In all 26 whole reactions that were checked against tabulated enthalpies (of metal halides, carbonyls and RuO₄), all four methods put the way from the gaseous precursor to the film too far uphill, by a mean 1.6 to 1.9 eV a molecule (47% to 57% of the mean size). Their spread doesn't show this error, and how it's shared among the steps is unknown.", "That check is of clean faces. Among spectators only two values were checked, water's binding among O on Ru and CO's barrier to burning among O on Rh (with 0.44 of a layer, against the measured 0.5), and the mean absolute error was 0.18 eV (20% of the mean size) in rev-vdW-DF2, 0.33 (37%) in r²SCAN+rVV10, 0.18 (21%) in optB88-vdW and 0.27 (30%) in RPBE. These are too few for a pass.", "A lower arrangement may exist. A fragment that is no step's reactant has seldom had such a start.", "Of 161 random states and tops on covered faces, a search twice as long from another seed found one lower by over 0.1 eV for 29 (18%), by 1.12 eV at most, and only a higher one for 25. It found one for 1 of the 2 that had none.", "In 14 random cases with no spin in the narrower cells, VASP's r²SCAN+rVV10 gave the saddles' heights over their two ends within 0.008 eV of this program's on average (1.0% of their mean size), and 0.04 eV at worst."], "outcome": "The top is a saddle that was converged on DFT's forces, with a negative curvature along its mode. DFT relaxations from its two sides gave the structures before and after it. Those could stop at 0.05 eV/Å, so either may be a shelf and no true minimum.", "top_above_the_reactants_eV": {"covered": {"rev-vdW-DF2": 1.98, "r²SCAN+rVV10": 1.9, "optB88-vdW": 2.07, "RPBE": 2.33, "range": "0.43 eV, 21% of their mean size (0.17 eV without RPBE)"}, "clean": {"rev-vdW-DF2": 0.43, "r²SCAN+rVV10": 0.47, "optB88-vdW": 0.45, "RPBE": 0.39}}, "top_above_the_free_molecule_eV": {"covered": {"rev-vdW-DF2": 0.15, "r²SCAN+rVV10": -0.13, "optB88-vdW": -0.01, "RPBE": 1.32, "range": "1.45 eV, 360% of their mean size (0.28 eV without RPBE)", "signs": "differ"}, "clean": {"rev-vdW-DF2": -1.08, "r²SCAN+rVV10": -1.23, "optB88-vdW": -1.03, "RPBE": -0.23}}, "rise_of_the_top_from_the_clean_face_eV": {"rev-vdW-DF2": 1.24, "r²SCAN+rVV10": 1.1, "optB88-vdW": 1.02, "RPBE": 1.56, "range": "0.54 eV, 44% of their mean size (0.22 eV without RPBE)", "signs": "agree"}, "rates": {"about": "By transition-state theory, at kT/h over the highest in free energy of the top and the two sides, with no tunnelling, diffusion or count of equivalent paths. Where two fragments meet, a constant is per site, and is to be multiplied by both coverages. The adsorbate's atoms vibrate harmonically on a rigid slab, with imaginary modes and those under 50 cm⁻¹ raised to that, which understates the entropy of what is loosely bound. They leave out the layer's own vibrations and the entropy of its arrangements. The products apart have no energy here, so no rise to them is counted.", "°C": [200, 300, 400], "forward": {"rev-vdW-DF2_zero_point_change_to_the_top_eV": 0.01, "rev-vdW-DF2_prefactor_over_the_top_at_300_°C_per_s": "3.3e+11", "log10_rate_constant_per_s": {"rev-vdW-DF2": [-9.7, -6.0, -3.4], "r²SCAN+rVV10": [-8.8, -5.3, -2.8], "optB88-vdW": [-10.6, -6.8, -4.1], "RPBE": [-13.4, -9.1, -6.1], "range": [4.6, 3.8, 3.3], "range_without_RPBE": [1.8, 1.5, 1.3]}}, "from_the_gas": {"about": "Of an ideal gas that is trapped at every collision, and then either leaves or takes this step, on 15 sites a nm². It assumes a free way to where the path begins, which may be a ready hole in the layer, so the real chance may be orders of magnitude lower.", "collisions_per_site_and_s_at_10_Pa": [8400.0, 7600.0, 7000.0], "log10_chance_per_collision_if_the_way_in_is_free": {"rev-vdW-DF2": [-9.3, -8.8, -8.4], "r²SCAN+rVV10": [-6.3, -6.3, -6.3], "optB88-vdW": [-7.5, -7.3, -7.2], "RPBE": [-21.8, -19.1, -17.2], "range": [15.5, 12.8, 10.9], "range_without_RPBE": [3.0, 2.5, 2.1]}}}, "in_rev-vdW-DF2": {"apart": {"Al(CH3)2Cl*": "Cl to 1 Al; Al to a spectator's F"}, "along_the_path": {"before": {"eV_against_the_top_on_the_structures_mesh": -1.98, "parting_Al1–C2_Å": 1.94, "bonded": "Cl to 1 Al; Al to a spectator's F"}, "top": {"eV_against_the_top_on_the_structures_mesh": 0.0, "parting_Al1–C2_Å": 2.28, "bonded": "Al to 1 Al; C to 1 Al; Al to a spectator's F (×2)"}, "after": {"eV_against_the_top_on_the_structures_mesh": -1.84, "parting_Al1–C2_Å": 4.25, "bonded": "C to 1 Al; Al to a spectator's F (×2)"}}, "at_the_top": {"bonds_to_the_slab_Å": {"Al1–Al(s)": [2.87], "C2–Al(s)": [2.1]}, "own_bonds_Å": {"Al1–C2": 2.28, "Al1–C6": 1.94, "Al1–Cl10": 2.14}, "bader_charge_e": 0.17, "bader_charges_e": {"Al1": 2.39, "C2": -0.8, "C6": -0.73, "Cl10": -0.79}, "work_function_eV": {"the_layer_alone": 5.48, "with_it": 5.25}, "wavenumbers_cm-1": "56 69 93 123 129 148 160 200 276 290 331 424 478 621 655 677 687 711 1203 1258 1391 1407 1410 1425 2871 2930 2940 3010 3024 3047", "to_the_nearest_spectators_Å": ["Al1–F(l) 1.82", "Al1–F(l) 2.28", "C2–F(l) 2.64"], "structure_Å": "Al1 0.00 0.00 2.35; C2 0.18 2.27 2.36; H3 -0.21 1.84 3.31; H4 -0.46 3.18 2.31; H5 1.20 2.60 2.58; C6 -1.31 -0.65 3.62; H7 -1.06 -0.34 4.64; H8 -1.35 -1.75 3.62; H9 -2.31 -0.28 3.37; Cl10 2.10 -0.23 2.74; Al(s) -0.08 2.01 0.30; F(l) -0.74 0.34 0.72; F(l) 0.29 -1.87 1.08; F(l) 0.98 3.55 0.20"}}, "notes": ["Al(CH3)2Cl* is bound differently on the clean face (Al to 3 Al and 1 Ta; C to 1 Al; Cl to 1 Al), so the two faces' values are of unlike states.", "On the clean face, the Al–C distance is already 2.66 Å in the minimum before the saddle, which is past what counts as a bond."], "doubts": ["The barrier to getting through the layer from the gas has no estimate here, and may be what limits this step.", "Some of these results are doubtful; see the notes after them."], "notes_on_the_results": {"doubts": ["Al(CH3)2Cl*, with the layer, moves an atom of the slab by about 1.99 Å, so it doesn't simply lie on the face as that was cut.", "On a rigid slab the saddle has no imaginary mode, so its lowest one is left out of the rates.", "The top, with the layer, moves an atom of the slab by about 1.76 Å, so it doesn't simply lie on the face as that was cut.", "The top is taken against the reactant's rearranged layer too."]}, "run_times": ["a search for a fragment's layers with the learned potential PET-MAD (114 atoms): 6,255 s on 16 vCPUs (AMD EPYC).", "anneals by molecular dynamics, and relaxations with a learned potential, and not DFT (105 atoms): 99 s on one shared H100.", "relaxations with a learned potential, and not DFT (105 atoms): 2 s on one shared H100.", "rev-vdW-DF2 relaxation of a slab in our DFT code, 5 runs (105 atoms): 83 to 1,177 s each on 16 vCPUs (AMD EPYC, Intel Xeon).", "rev-vdW-DF2 single point on a slab in our DFT code, with a search for lower electronic states, 6 runs (105 to 115 atoms): 84 to 439 s each on 16 vCPUs (AMD EPYC, Intel Xeon).", "a search for a fragment's poses with the learned potential PET-MAD (94 atoms): 876 s on 16 vCPUs (AMD EPYC).", "a search for a step's saddles with the learned potential PET-MAD, 3 runs (94 to 115 atoms): 531 to 3,415 s each on 16 vCPUs (AMD EPYC).", "a search for a fragment's poses among spectators with the learned potential PET-MAD (115 atoms): 1,548 s on 16 vCPUs (AMD EPYC).", "rev-vdW-DF2 search for a saddle and its ends in our DFT code, with the learned potential PET-MAD choosing the steps, 2 runs (115 atoms): 2,144 to 2,375 s each on 16 vCPUs (Intel Xeon).", "r²SCAN+rVV10 single point on a slab in our DFT code, with a search for lower electronic states, 3 runs (105 to 115 atoms): 141 to 335 s each on 16 vCPUs (AMD EPYC, Intel Xeon).", "optB88-vdW single point on a slab in our DFT code, with a search for lower electronic states, 3 runs (105 to 115 atoms): 92 to 170 s each on 16 vCPUs (Intel Xeon).", "RPBE single point on a slab in our DFT code, with a search for lower electronic states, 3 runs (105 to 115 atoms): 56 to 94 s each on 16 vCPUs (Intel Xeon).", "rev-vdW-DF2 force constants of an adsorbate by finite differences in our DFT code, 2 runs (115 atoms): 773 to 777 s each on 16 vCPUs (Intel Xeon)."]}